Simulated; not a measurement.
{"formula": "C14H16BrNO4", "space_group": "P2_1", "property": "refractive index and optical absorption", "method": {"name": "r²SCAN+rVV10 by independent particles, moved to HSE06's gap, without excitons, local fields, phonons or spin–orbit coupling", "program": "dft", "known_error": "In our tests on three crystals of molecules or rare-gas atoms the refractive index was 6 to 9% too high, partly because their relaxed cells are denser than the measured ones."}, "notes": ["Local fields, which are strong in a molecule or a molecular ion, would lower the index most along its bonds, and can halve the birefringence, though they hardly changed a carbonate's.", "The onsets rest on HSE06's gap, which is too narrow in such crystals, and leave out excitons, which lower a real edge and so take back much of that error, or reverse it. In our two tests, that gap lay 0.3 and 0.4 eV above the measured edge of absorption.", "Coordinates of k are in the reciprocal axes of the conventional cell.", "The remaining notes are on the crystal's structure and ground state.", "In a crystal of molecules, the gap in r²SCAN+rVV10 was typically 35 to 45% narrower than by G₀W₀ in our tests."], "caution": "The crystal's structure or ground state is in some doubt; see the notes after the results.", "values": {"refractive_index_at_long_wavelengths": 1.78, "electronic_permittivity": 3.16, "refractive_index_at_589_nm": 1.85, "refractive_index_at_589_nm_by_polarisation": {"at 10° from a": 1.69, "nearly perpendicular to the ab plane": 1.87, "along b": 2.0}, "birefringence_at_long_wavelengths": 0.234, "birefringence_at_589_nm": 0.308, "abbe_number": 12, "onset_of_direct_absorption_at_1_per_μm_eV": 3.44, "onset_above_band_gap_eV": 0.0, "onset_of_direct_absorption_at_10_per_μm_eV": 3.45, "direct_absorption_at_589_nm_per_μm": 0, "efficiency_of_an_ideal_solar_cell_0.5_μm_thick_by_direct_absorption_percent": 1.5}, "structure": {"cell": {"a": 8.734, "b": 6.145, "c": 13.705, "beta": 110.5}, "sites": [["C", "2a", 0.0666, 0.083, 0.2891], ["C", "2a", 0.1185, 0.9025, 0.2483], ["C", "2a", 0.1368, 0.1303, 0.3943], ["C", "2a", 0.2417, 0.7714, 0.3142], ["C", "2a", 0.1944, 0.9043, 0.9466], ["C", "2a", 0.2588, 1, 0.4608], ["C", "2a", 0.2261, 0.2164, 0.0574], ["C", "2a", 0.2483, 0.4951, 0.186], ["C", "2a", 0.3115, 0.8208, 0.4202], ["C", "2a", 0.3047, 0.2298, 0.755], ["C", "2a", 0.3082, 0.2997, 0.1633], ["C", "2a", 0.3316, 0.7681, 0.9362], ["C", "2a", 0.3587, 0.4177, 0.7044], ["C", "2a", 0.4403, 0.1907, 0.2452], ["H", "2a", 0.0284, 0.6867, 0.7614], ["H", "2a", 0.0613, 0.8671, 0.1661], ["H", "2a", 0.0903, 0.8038, 0.9447], ["H", "2a", 0.1527, 0.5772, 0.124], ["H", "2a", 0.1531, 1.0302, 0.887], ["H", "2a", 0.1953, 0.1552, 0.6996], ["H", "2a", 0.3097, 0.0324, 0.5436], ["H", "2a", 0.2639, 0.542, 0.6757], ["H", "2a", 0.2756, 0.2861, 0.8221], ["H", "2a", 0.2916, 0.6824, 0.8618], ["H", "2a", 0.3703, 0.6462, 0.9979], ["H", "2a", 0.4042, 0.7157, 0.4723], ["H", "2a", 0.3876, 0.4938, 0.3342], ["H", "2a", 0.3942, 0.3686, 0.6387], ["H", "2a", 0.4004, 0.1064, 0.7813], ["H", "2a", 0.4363, 0.8694, 0.9404], ["O", "2a", 0.1364, 0.327, -0.0143], ["O", "2a", 0.255, 1.0053, 0.048], ["O", "2a", 0.4989, 0.513, 0.7835], ["O", "2a", 0.5012, 0.7608, 0.6648], ["N", "2a", 0.2992, 0.5848, 0.2802], ["Br", "2a", 0.0597, 0.3739, 0.4488]], "relaxed_in": "r²SCAN+rVV10", "starting_structure": "a measured one from the Crystallography Open Database"}, "ground_state": {"method": "r²SCAN+rVV10", "program": "dft", "energy_above_hull_meV_per_atom": 221, "magnetic_order": "none"}, "notes_on_the_results": {"notes": ["Every transition is moved up by 0.70 eV, which makes the least direct gap 3.44 eV, as in HSE06. That is also its band gap.", "The transition across r²SCAN+rVV10's least direct gap, at the zone-boundary point k = (0.5, 0, −0.5), is allowed: its Kane energy 2|p|²/m is 1.34 eV, as a mean over polarisations.", "Some polarisation reaches 1 per μm at 3.44 eV, and at 4.69 eV all of them do, a spread of 1.25 eV. The first polarisation lies along b and the last at 6° from a, 90° apart. In between, the strongest absorption falls back to 1.5 per μm, at 4.20 eV.", "Up to 10 eV, the mean ε₂, smoothed by 0.1 eV, has peaks of 4.0 at 3.8 eV, 1.5 at 5.4 eV, 2.0 at 7.1 eV and 2.1 at 9.2 eV.", "The remaining notes are on the crystal's structure and ground state.", "The crystal's relaxation moved far from the starting structure.", "Its volume ends 9% smaller than in the measured structure from which it began. The calculation leaves out thermal and zero-point expansion."]}, "run_times": {"this_property": ["HSE06 single point with band energies (72 atoms, 18 k-points, bands at 6 k-points): 29 s on 32 vCPUs (AMD EPYC).", "r²SCAN+rVV10 single point with independent-particle optics (72 atoms, 32 k-points, 16-point k-mesh for the optics, 278 bands, k·p interpolation between the k-points): 88 s on 16 vCPUs (Intel Xeon).", "r²SCAN+rVV10 single point with independent-particle optics (72 atoms, 32 k-points, 1 k-point for the optics, 100 empty bands): 42 s on 16 vCPUs (Intel Xeon).", "Together these used 50 vCPU-minutes."]}}